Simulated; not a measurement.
{"formula": "La2AlP3", "space_group": "C2/c", "property": "refractive index and optical absorption", "method": {"name": "r²SCAN by independent particles, moved to HSE06's gap, without excitons, local fields, phonons or spin–orbit coupling", "program": "dft", "known_error": "In our tests on 54 crystals with direct gaps over 1.2 eV, it missed the refractive index measured below the gap by 3% on average, while Abbe numbers were about a quarter too high, and absorption near the edge was often only half the measured."}, "notes": ["r²SCAN misplaces the f levels of La, so the transitions from or to them are unreliable.", "The onsets share the error of HSE06's gap. In our tests on 150 semiconductors to which it gave 1 to 4 eV, HSE06 missed the measured gap by 0.3 eV on average, and was up to about 1 eV too narrow in ionic ones."], "structure": {"cell": {"a": 6.441, "b": 12.911, "c": 14.133, "beta": 94.57}, "sites": [["La", "8f", 0.2312, 0.21, 0.342], ["La", "8f", 0.2459, 0.1008, 0.9276], ["Al", "8f", 0.2261, 0.4967, 0.8433], ["P", "4e", 0, 0.0167, 0.25], ["P", "4e", 0, 0.3964, 0.25], ["P", "8f", 0.1908, 0.3165, 0.8694], ["P", "8f", 0.2335, 0.1029, 0.5234]], "relaxed_in": "r²SCAN", "starting_structure": "a calculated one from the Alexandria database"}, "values": {"refractive_index_at_long_wavelengths": 3.43, "electronic_permittivity": 11.8, "refractive_index_at_589_nm": 3.98, "refractive_index_at_589_nm_by_polarisation": {"at 28° from a": 3.85, "at 33° from c": 3.96, "along b": 4.13}, "birefringence_at_long_wavelengths": 0.182, "birefringence_at_589_nm": 0.274, "abbe_number": null, "onset_of_direct_absorption_at_1_per_μm_eV": 1.46, "onset_above_band_gap_eV": 0.39, "onset_of_direct_absorption_at_10_per_μm_eV": 1.79, "direct_absorption_at_589_nm_per_μm": 21, "efficiency_of_an_ideal_solar_cell_0.5_μm_thick_by_direct_absorption_percent": 22.4}, "ground_state": {"method": "r²SCAN", "program": "dft", "energy_above_hull_meV_per_atom": 95, "magnetic_order": "none"}, "notes_on_the_results": {"notes": ["Every transition is moved up by 0.21 eV, which makes the least direct gap 1.31 eV, as in HSE06. The band gap in HSE06 is 1.07 eV, and without phonons nothing is absorbed between the two.", "The transition across r²SCAN's least direct gap, at Γ, is weak: its Kane energy 2|p|²/m is 0.41 eV, as a mean over polarisations. The first transition at that point whose mean Kane energy is 1 eV or more lies 0.68 eV higher.", "Some polarisation reaches 1 per μm at 1.35 eV, and at 1.58 eV all of them do, a spread of 0.23 eV. The first polarisation lies at 16° from c and the last along b, 90° apart.", "Up to 8 eV, the mean ε₂, smoothed by 0.1 eV, has a peak of 14 at 3.3 eV.", "Light of 589 nm lies above the direct gap, so the index there is the real part of a complex one, which we haven't tested and which can change fast with the wavelength. The mean index doesn't rise from 656 nm to 486, where it is 4.39 and 3.96, so it has no Abbe number.", "Sunlight (AM1.5G) offers 44.9 mA/cm² above the band gap of 1.07 eV, of which a film 500 nm thick on a mirror, with no reflection at its front, absorbs 31.7 by direct transitions. With only the radiative loss of a perfect absorber with that gap, a film's efficiency would be 22.4%.", "The remaining notes are on the crystal's structure and ground state.", "At its size, the gap in r²SCAN is typically 20 to 40% too narrow, by our tests, and can be under half the real one."]}, "run_times": {"this_property": ["HSE06 single point with band energies (24 atoms, 30 k-points, bands at 6 k-points): 32 s on 32 vCPUs (AMD EPYC).", "r²SCAN single point with independent-particle optics (24 atoms, 75 k-points, 283 bands, k·p interpolation between the k-points): 76 s on 16 vCPUs (AMD EPYC).", "r²SCAN single point with independent-particle optics (24 atoms, 75 k-points, 1 k-point for the optics, 132 empty bands): 30 s on 16 vCPUs (AMD EPYC).", "Together these used 45 vCPU-minutes."]}}